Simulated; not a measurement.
{"formula": "Tl2VBr4F2", "space_group": "I4/mmm", "property": "Bader charges", "method": {"name": "r²SCAN+U+rVV10 (U = 1 eV on V), with Bader's analysis of the density", "program": "our DFT code", "known_error": "In our tests on over 100 crystals, our DFT code's and VASP's mean charges of an element differed by 0.01 e in the median, and by about 0.3 e at most, in perchlorates, where our DFT code's match a calculation with all the electrons."}, "notes": ["A Bader charge is not an oxidation state: in a salt it's usually smaller, and in an alloy it also counts how the atoms share the space.", "Our own script averages the atoms' charges, and gives any maximum of the density on a bond between two like atoms of a non-metal or metalloid to those atoms.", "The values leave out spin–orbit coupling.", "The remaining notes are on the crystal's structure and ground state.", "In our tests on five chlorides and bromides, the gap in r²SCAN with a U was up to 1.5 eV too narrow. We have tested no fluoride, whose gap may be several eV too narrow.", "r²SCAN+U+rVV10 can choose the wrong magnetic order, or give one to a crystal that really has none.", "A U can give moments to a compound with one d electron that really has none, as it does the metal SrVO₃, and VO₂, whose ions really pair."], "structure": {"cell": {"a": 7.404, "c": 8.545}, "sites": [["Tl", "4d", 0, 0.5, 0.25], ["V", "2a", 0, 0, 0], ["Br", "8h", 0.2416, 0.2416, 0], ["F", "4e", 0, 0, 0.206]], "relaxed_in": "r²SCAN+U+rVV10 (U = 1 eV on V)", "starting_structure": "a calculated one, made by putting other elements into a structure from the Materials Project or the Crystallography Open Database and relaxing it with the learned potential PET-OMat"}, "values": {"mean_charges_e": {"Tl": 0.72, "V": 2.03, "Br": -0.55, "F": -0.63}, "mean_basin_volumes_Å3": {"Tl": 29.6, "V": 8.3, "Br": 33.2, "F": 16.4}}, "ground_state": {"method": "r²SCAN+U+rVV10", "program": "our DFT code", "energy_above_hull_meV_per_atom": 51, "magnetic_order": "antiferromagnetic"}, "notes_on_the_results": {"notes": ["The remaining notes are on the crystal's structure and ground state.", "The crystal's relaxation began in space group Fmmm with 9 atoms in the primitive cell, and ended within 0.03 Å of the higher symmetry of space group I4/mmm."]}, "run_times": {"this_property": ["Our DFT code, r²SCAN+U+rVV10 single point with Bader charges (18 atoms, 96 k-points, spin-polarised): 35 s on 16 vCPUs (Intel Xeon)."]}}